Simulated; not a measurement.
{"series": "Loss of L from Mo(CO)4L as a neutral molecule, in the gas", "what_changes": "the ligand L", "about": "These values are gathered from the members' own records, and the series may have further members that aren't given here. A pair of members is compared in the methods that have both. The methods disagree on it if two put it in opposite orders, each by more than any stated margin, and it's otherwise too close to tell if one is within that margin. Signs are counted likewise. A percentage is null where the mean size is within the margin. Agreement between methods doesn't show that they're right.", "quantities": [{"quantity": "the reaction's enthalpy at 298 K, in kJ/mol", "methods_and_checks": ["Single points, in Gaussian bases, on PBE0-D3(BJ) structures, with shared vibrational and spin–orbit terms. CCSD(T) is in a triple-zeta basis, with MP2's correction to quadruple zeta. A member may never have been made. The check that follows covers only the members that are marked as within it. On 25 measured binding enthalpies of neutral ligands (mostly CO on transition metals, and amines and ethers on group 13), ωB97M-V is off by a mean of 13 kJ/mol (12%), and misses the marks that were set beforehand."], "members": [{"member": "Mo(cod)(CO)4 (L = cod, 1,5-cyclooctadiene)", "ωB97M-V": 229.9, "PBE0-D3(BJ)": 224.6, "r²SCAN-D4": 220.5, "ωB97M(2)": 254.9, "CCSD(T)": 241.8}, {"member": "Mo(C4H6)(CO)4 (L = C4H6, butadiene)", "ωB97M-V": 210.8, "PBE0-D3(BJ)": 205.4, "r²SCAN-D4": 199.6, "ωB97M(2)": 231.0, "CCSD(T)": 217.3}, {"member": "Mo(CO)5 (L = CO, carbonyl)", "note": "It's within the check.", "ωB97M-V": 146.6, "PBE0-D3(BJ)": 164.5, "r²SCAN-D4": 167.2, "ωB97M(2)": 157.4, "CCSD(T)": 149.6}], "agreement": {"margin": 4.0, "all methods": {"on_each_member's_sign": {"agree": 3, "disagree": 0}, "on_each_pair's_order": {"agree": 3, "disagree": 0}}, "PBE0-D3(BJ) against ωB97M-V": {"on_each_member's_sign": {"agree": 3, "disagree": 0}, "on_each_pair's_order": {"agree": 3, "disagree": 0}, "mean_difference": 2.4, "mean_absolute_difference_as_percent_of_the_mean_size": 4.9, "mean_absolute_difference_in_changes_between_members_as_percent_of_their_mean_size": 28.0}, "r²SCAN-D4 against ωB97M-V": {"on_each_member's_sign": {"agree": 3, "disagree": 0}, "on_each_pair's_order": {"agree": 3, "disagree": 0}, "mean_difference": 0.0, "mean_absolute_difference_as_percent_of_the_mean_size": 7.0, "mean_absolute_difference_in_changes_between_members_as_percent_of_their_mean_size": 38.2}, "ωB97M(2) against ωB97M-V": {"on_each_member's_sign": {"agree": 3, "disagree": 0}, "on_each_pair's_order": {"agree": 3, "disagree": 0}, "mean_difference": 18.7, "mean_absolute_difference_as_percent_of_the_mean_size": 9.5, "mean_absolute_difference_in_changes_between_members_as_percent_of_their_mean_size": 17.0}, "CCSD(T) against ωB97M-V": {"on_each_member's_sign": {"agree": 3, "disagree": 0}, "on_each_pair's_order": {"agree": 3, "disagree": 0}, "mean_difference": 7.13, "mean_absolute_difference_as_percent_of_the_mean_size": 3.6, "mean_absolute_difference_in_changes_between_members_as_percent_of_their_mean_size": 10.7}}}]}